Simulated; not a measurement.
{"formula": "WIr", "space_group": "Pmma", "property": "optical response and colour of a metal", "method": {"name": "r²SCAN", "program": "dft", "known_error": "In our tests on 21 metals, its reflectance near 633 nm missed the measured one by 4 percentage points in the median, but by 19 to 28 in copper, TiN and AuAl₂, and in an earlier test by 38 in VN."}, "notes": ["The spectrum is that of independent particles, without local fields or spin–orbit coupling. The free electrons' damping isn't calculated, but taken as 0.1 eV. The transitions between bands are smeared by 0.1 eV, and their lifetimes, which would smooth peaks and dips, are left out.", "A reflectance is a flat surface's at normal incidence, and the colour is that of its mirror reflection in daylight. They and ε are means over polarisations. The film is free-standing and has that mean ε, and the sunlight is AM1.5G. The sphere is far smaller than the wavelength, and a value for a range is a mean over photon energy. The dip is the lowest clear local minimum from 390 to 750 nm, and its place is only rough.", "The lowest plasmon is taken as the first energy at which ε₁ rises through zero with an ε₂ under 2, or under 5 if that zero is sharp."], "values": {"unscreened_plasma_energy_of_free_electrons_eV": 6.69, "least_unscreened_plasma_energy_over_polarisations_eV": 6.26, "polarisation_of_plasmon_and_onset": "along b", "lowest_plasmon_eV": null, "interband_onset_eV": null, "reflectance_percent": {"450 nm": 54, "550 nm": 51, "633 nm": 47, "650 nm": 47}, "permittivity_at_633_nm": {"ε1": 10, "ε2": 19}, "dip_in_reflectance": {"wavelength_nm": 630, "reflectance_percent": 47}, "interband_ε2": {"0.5 eV": 17, "0.75 eV": 16, "1 eV": 19, "1.25 eV": 21, "1.5 eV": 21, "2 eV": 18, "3 eV": 30, "5 eV": 19}, "colour_CIELAB": {"L*": 76, "a*": -2, "b*": -4, "C*": 4}, "sunlight_absorbed_by_an_opaque_piece_percent": 42, "daylight_through_a_10_nm_film_percent": 19, "width_of_hyperbolic_range_eV": 0.0, "absorption_of_a_small_sphere_in_water_um2_per_um3": {"400 to 700 nm": 7.2, "700 to 1350 nm": 5.9}, "mean_interband_ε2_from_800_to_2500_nm": 19}, "structure": {"cell": {"a": 4.456, "b": 2.766, "c": 4.827}, "sites": [["W", "2e", 0.25, 0, 0.1724], ["Ir", "2f", 0.25, 0.5, 0.6768]], "relaxed_in": "r²SCAN", "starting_structure": "a measured one from the Crystallography Open Database"}, "ground_state": {"method": "r²SCAN", "program": "dft", "energy_above_hull_meV_per_atom": 0, "magnetic_order": "none"}, "notes_on_the_results": {"notes": ["The free electrons' plasma energy is 6.69 eV (6.8 along a, 7.0 along b and 6.3 along c). The plasmon is given for light polarised along b, where the crystal conducts best. That polarisation's ε₁ first rises through zero at 1.17 eV, but with an ε₂ of 24 that is too damped to count as a plasmon. That polarisation has no plasmon up to 24 eV.", "Up to 8 eV, the mean ε₂ of the transitions between bands has a local peak of 30 at 3.0 eV. For light polarised along b, the ε₂ of the transitions between bands is already over 1 at 0.3 eV, the lowest energy that is looked at, so no onset is given.", "At 633 nm, by axis, ε is 8.4 + 20i along a, 11 + 25i along b and 12 + 11i along c. Depending on the polarisation, it reflects 49% along a, 52% along b and 40% along c, a contrast of 13 points by the unrounded values.", "Between 0.5 and 5 eV, a small sphere of it in water absorbs with its most prominent peak at 1.80 eV, where its cross-section for each volume is 7.3 μm² per μm³ and ε is 8.7 + 13i for the polarisation that absorbs most. By 5 eV that cross-section has risen further, to 27. The sphere's plasmon needs ε₁ near −3.5 and a small ε₂.", "From 3.46 eV to 4.09 eV, ε₁ is negative for one polarisation and positive for another, and that is the widest of several such stretches. But to count as hyperbolic it has to be larger in size than ε₂ in both, and no such range is 0.05 eV wide. Within that stretch it comes nearest at 3.60 eV, where ε is −3.5 + 26i along a, 3.7 + 26i along b and 5.0 + 30i along c."]}, "run_times": {"this_property": ["r²SCAN single point with independent-particle optics (4 atoms, 924 k-points, 39 empty bands): 14 min on 4 vCPUs (Intel Xeon)."]}}